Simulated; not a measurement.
{"formula": "YPtSi", "space_group": "Pnma", "property": "electric field gradients and quadrupole couplings", "method": {"name": "r²SCAN", "program": "dft", "known_error": "In our tests on 74 crystals, 83 quadrupole couplings of various elements lay typically 10% from the measured ones, and within 25% four times in five, though small ones can be far off."}, "notes": ["The gradients are for atoms at rest. Vzz is the tensor's principal value of largest size.", "Spin–orbit coupling is left out, which can move the gradients at and beside Pt. In our tests it moved some heavy elements' by next to nothing, and Bi's in Bi₂Se₃ by over half.", "The remaining notes are on the crystal's structure and ground state.", "A real form can lie above another if it is made at high pressure or temperature. DFT can also misrank two forms, as r²SCAN puts rutile above anatase, and hcp Co above bcc."], "caution": "Some of these results are doubtful; see the notes after them.", "structure": {"cell": {"a": 7.013, "b": 4.278, "c": 7.45}, "sites": [["Y", "4c", 0.0032, 0.25, 0.2018], ["Pt", "4c", 0.3006, 0.25, 0.916], ["Si", "4c", 0.187, 0.25, 0.5881]], "relaxed_in": "r²SCAN", "starting_structure": "a calculated one from the Materials Project"}, "values": {"sites": {"Y": {"Vzz_1e21_V_per_m2": 0.67, "asymmetry": 0.1}, "Pt": {"Vzz_1e21_V_per_m2": null}, "Si": {"Vzz_1e21_V_per_m2": 2.62, "asymmetry": 0.15, "Vzz_axis": "at 82° to its shortest bond (to Pt)"}}}, "ground_state": {"method": "r²SCAN", "program": "dft", "energy_above_hull_meV_per_atom": 8, "magnetic_order": "none"}, "notes_on_the_results": {"notes": ["In 10²¹ V/m², Vzz comes out as +15.7 (asymmetry 0.31) at Pt. That isn't given as a value, since it's what is left of large parts that cancel, on which our codes have disagreed.", "By Löwdin's projections, Si's p orbital along the axis of Vzz holds 1.00 electrons, and the two across it 1.08 each on average. These counts move charge from anions to cations, so they compare only between sites with like neighbours, and to about 0.03 electron. So small an imbalance says little about the gradient.", "At Y, a coarser mesh of k-points may change the gradient by up to a quarter, or by 0.04 × 10²¹ V/m² where it is small.", "The remaining notes are on the crystal's structure and ground state.", "The crystal lies 8 meV per atom above another structure of this formula, one built by analogy with a form of YPdSi, in space group Pmmn."]}, "run_times": {"this_property": ["r²SCAN single point with electric field gradients, 2 runs (12 atoms): 6 s (400 k-points) and 8 s (840 k-points) on 16 vCPUs (AMD EPYC).", "r²SCAN single point (12 atoms, 400 k-points): 7 s on 16 vCPUs (AMD EPYC).", "Together these used 5.6 vCPU-minutes."]}}